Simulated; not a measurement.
{"formula": "Tl3CeY2Se6", "space_group": "C2/m", "property": "relaxed structure and formation energy", "method": {"name": "r²SCAN+rVV10", "program": "dft", "known_error": "On compounds with a large volume per atom in our tests, it missed measured formation enthalpies by 0.06 eV per atom and volumes by 1.7% on average. Its competing phases and elements may have used any of our builds. Put on one zero, their energies agreed within 0.13 meV per atom in nine of ten, but about one magnetic run in fifty ended in another state."}, "notes": ["A learned potential took the relaxation's first steps, and DFT finished it. No distortion of lower symmetry was looked for, except any that an order of spins or orbitals brings, so the crystal may be unstable against one.", "The hull is built from a list of measured and predicted phases of these elements, in the same method. Most of those were relaxed by a learned potential and then loosely by DFT, which in a few left the potential's cell as it was.", "In our tests the cohesive energies of 22 transition metals missed by 0.4 eV per atom on average, and a compound carries its elements' errors in proportion.", "Without spin–orbit coupling, which lowers free atoms of Tl, Pb, Bi and Po, the cohesive energy is too high.", "A label such as Tl1 counts that element's sites, in the structure's order.", "Our list of phases has no other structure of this formula, so none was compared.", "r²SCAN leaves the 4f electron of trivalent Ce at the Fermi level, which can make an insulator a metal. A partly filled 4f shell has several states in r²SCAN, and a calculation can end in one that is up to 0.1 eV per atom above the lowest.", "r²SCAN+rVV10 can choose the wrong magnetic order, or give one to a crystal that really has none.", "The moment on Ce is the spin alone, without the orbital moment, which opposes the spin and is usually larger."], "caution": "Some of these results are doubtful; see the notes after them.", "values": {"formation_energy_eV_per_atom": -1.595, "energy_above_hull_meV_per_atom": 3, "cohesive_energy_eV_per_atom": 4.62, "band_gap_eV": 0.96, "gap_is_direct": true, "least_direct_gap_eV": 0.96, "density_g_per_cm3": 6.62, "volume_Å3_per_atom": 29.37, "magnetic_order": "ferromagnetic", "kind_of_order_is_decided_in_this_method": false, "net_moment_μB_per_formula_unit": 1.0, "dimensions_of_bonding": 3, "is_polar": false, "nearest_neighbours_Å": {"Y–Se": 2.87, "Ce–Se": 2.96, "Tl–Se": 3.26}, "neighbours": {"Tl1": "6 Se (2 at 3.26 and 4 at 3.32 Å) [TlSe₆ octahedron, angles 78 to 102°]", "Tl2": "6 Se (2 at 3.26 and 4 at 3.32 Å) [TlSe₆ octahedron, angles 78 to 103°]", "Ce": "6 Se (2 at 2.96 and 4 at 2.97 Å) [CeSe₆ octahedron, angles 86 to 94°]", "Y": "6 Se (2 at 2.87 and 4 at 2.88 Å) [YSe₆ octahedron, angles 86 to 92°]", "Se1": "2 Y at 2.87 Å, 1 Ce at 2.96 Å and 3 Tl (1 at 3.26 and 2 at 3.32 Å)", "Se2": "2 Y at 2.88 Å, 1 Ce at 2.97 Å and 3 Tl (1 at 3.26 and 2 at 3.32 Å)"}, "lowest_mixture_of_other_formulas": [{"formula": "TlYSe2", "space_group": "R-3m", "share_of_atoms": 0.667, "formation_energy_eV_per_atom": -1.608, "structure_is_from": "the Materials Project"}, {"formula": "TlCeSe2", "space_group": "R-3m", "share_of_atoms": 0.333, "formation_energy_eV_per_atom": -1.577, "structure_is_by_analogy": true}], "energy_above_that_mixture_meV_per_atom": 3}, "structure": {"cell": {"a": 7.287, "b": 12.615, "c": 8.042, "beta": 107.57}, "sites": [["Tl", "2a", 0, 0, 0], ["Tl", "4g", 0, 0.3355, 0], ["Ce", "2d", 0, 0.5, 0.5], ["Y", "4h", 0, 0.1668, 0.5], ["Se", "4i", 0.226, 0, 0.7067], ["Se", "8j", 0.2413, 0.3285, 0.7093]], "relaxed_in": "r²SCAN+rVV10", "before_relaxation": {"source": "a calculated one from the Alexandria database", "space_group": "C2/m", "cell": {"a": 7.352, "b": 12.728, "c": 8.141, "beta": 107.5}, "sites": [["Tl", "2a", 0, 0, 0], ["Tl", "4g", 0, 0.3339, 0], ["Ce", "2d", 0, 0.5, 0.5], ["Y", "4h", 0, 0.1666, 0.5], ["Se", "4i", 0.2272, 0, 0.705], ["Se", "8j", 0.2395, 0.3293, 0.7065]]}}, "notes_on_the_results": {"notes": ["Through its 6 Se, each Tl shares edges with 6 Tl, 2 Ce and 4 Y, and corners with 2 Ce and 4 Y. Through its 6 Se, Ce shares edges with 6 Tl and 6 Y, and corners with 6 Tl. Through its 6 Se, Y shares edges with 6 Tl, 3 Ce and 3 Y, and corners with 6 Tl.", "The formation energy is relative to hcp Tl, fcc Ce, hcp Y (ferromagnetic in r²SCAN+rVV10, unlike the real metal; the moments lower that metal by about 40 meV per Y atom) and trigonal Se.", "The magnetic order is undecided, since the states that were compared may fill their orbitals differently.", "The band gap is direct, at the zone-boundary point k = (0.5, 0.5, −0.5). Both edges of the gap belong to the majority spin. The valence bands are as high at the zone-boundary point k = (0, 1, 0.5), to within 0.01 eV. The calculation leaves out spin–orbit coupling, which may narrow or close its gap. In our tests on 202 insulators with thallium, it took 0.15 eV off the gap in the median, and up to 1.0. Here k is in the reciprocal axes of the conventional cell.", "Its bands and formation energy have no values with spin–orbit coupling, since the further runs for that didn't find the crystal's magnetic state again. In r²SCAN+rVV10 their gaps are 0.90 eV with it and 0.96 eV without it, on their own k-mesh.", "Beside the open 4f shell of trivalent Ce, the gap in r²SCAN+rVV10 usually opens at the 4f levels, and one of this size was typically a third of HSE06's in our tests."]}, "run_times": {"relaxation_and_ground_state": ["The learned potential PET-MAD, first guess at the structure, which DFT may not use (12 atoms): 11 s on 4 vCPUs (Intel Xeon).", "r²SCAN+rVV10 single point, 4 runs (12 atoms, spin-polarised): from 3.0 min (36 k-points, light settings) to 10 min (24 k-points) on 4 vCPUs (Intel Xeon), summing to 26 min.", "r²SCAN+rVV10 single point, 6 runs (spin-polarised): from 14 s (12 atoms, 42 k-points, light settings) to 4.0 min (24 atoms, 16 k-points, light settings) on 16 vCPUs (Intel Xeon), summing to 11 min.", "r²SCAN+rVV10 single point (24 atoms, 60 k-points, spin-polarised): 26 min on 32 vCPUs (Intel Xeon).", "r²SCAN+rVV10 relaxation, 2 runs (12 atoms, spin-polarised): 2.0 min (5×5×5 k-mesh, 2 steps) and 3.9 min (63 k-points, 7 steps) on 16 vCPUs (Intel Xeon).", "r²SCAN+rVV10 relaxation (24 atoms, 60 k-points, spin-polarised, 2 steps): 32 min on 32 vCPUs (Intel Xeon).", "r²SCAN+rVV10 single point (12 atoms, 32 k-points, light settings): 21 s on 4 vCPUs (Intel Xeon).", "r²SCAN+rVV10 single point, 2 runs (24 atoms, 18 k-points, spin-polarised, light settings): 27 to 29 s each on 16 vCPUs (Intel Xeon).", "r²SCAN+rVV10 relaxation (24 atoms, 60 k-points, spin-polarised, 2 steps): 2.6 min on 16 vCPUs (Intel Xeon).", "r²SCAN+rVV10 single point with band energies, 4 runs (12 atoms, spin-polarised): from 56 s (32 k-points, bands at 19 k-points) to 2.9 min (5×5×5 k-mesh, bands at 137 k-points) on 16 vCPUs (Intel Xeon), summing to 8.7 min.", "r²SCAN+rVV10+SOC single point with band energies (12 atoms, 32 k-points, bands at 19 k-points): 6.4 min on 16 vCPUs (Intel Xeon).", "Together these used 42 vCPU-hours."]}}